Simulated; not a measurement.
{"formula": "Sr3Mg2Zn4", "space_group": "C2/m", "property": "orbital make-up of the electronic states", "method": {"name": "r²SCAN, with Löwdin's projections of the states", "program": "our DFT code", "known_error": "In our tests on 61 crystals, our DFT code and VASP agreed within 0.05 eV on a centre and 1 point on a share nine times in ten, but another choice of orbitals often changes a share by 10 to 60% of itself, and typically moves a centre by 0.1 eV, or by 0.3 for an early metal's d and 0.7 for a metal's p."}, "notes": ["Our DFT code projects the states on free atoms' orbitals, made orthogonal by Löwdin's method, and our own script averages over energy, so counts and shares are approximate.", "A shell's centre is the mean energy of the middle 80% of its filled states, over all its element's atoms, and its marks are the means around their 10% and 90% points. Its count includes its share of the bonds, so a formally empty shell has one too.", "In our tests against measurement (in arXiv:1505.05245 and arXiv:2007.11150), r²SCAN put the d states of Zn and Cd 1.6 to 3.2 eV too high.", "Energies are from the Fermi level, and states are counted down to −17 eV. A shell may have gaps between its marks, so its centre is a mean and needn't be a level. Weight in a distant band can pull a mark far out, and the centre too.", "Densities of states are of both spins, and are converged to about 5%, except beside narrow peaks and in dips. Those at the Fermi level are averaged over about 0.1 eV, so beside a steep edge they take in its tail.", "The empty d shell of Sr is projected on for the shares, and not for the counts.", "The d shell of Sr is wide enough to take in part of the neighbours' states, so its weight at the Fermi level can be too high."], "caution": "Some of these results are doubtful; see the notes after them.", "values": {"filled_shells": {"Zn 3d": {"electrons_per_atom": 10.0, "centre_eV": -7.3, "lower_mark_eV": -7.5, "upper_mark_eV": -7.1}}, "states_at_the_fermi_level_per_eV_per_atom": 0.66, "mean_states_per_eV_per_atom_in_ranges_from_the_fermi_level": {"−1.5 to 0 eV": 0.5, "−0.3 to 0 eV": 0.66, "0 to 0.3 eV": 0.73, "0 to 1.5 eV": 0.6}, "shares_at_the_fermi_level_percent": {"Sr 4d": 48, "the rest": 51}, "states_at_the_fermi_level_per_eV_per_atom_of_its_element": {"Sr 4d": 0.96, "Zn 3d": 0.005}}, "structure": {"cell": {"a": 12.3, "b": 4.685, "c": 9.137, "beta": 111.31}, "sites": [["Sr", "2a", 0, 0, 0], ["Sr", "4i", 0.373, 0, 0.2983], ["Mg", "4i", 0.3214, 0, 0.6495], ["Zn", "4i", 0.0794, 0, 0.431], ["Zn", "4i", 0.2653, 0, 0.935]], "relaxed_in": "r²SCAN", "starting_structure": "a calculated one from the Alexandria database"}, "ground_state": {"method": "r²SCAN", "program": "our DFT code", "energy_above_hull_meV_per_atom": 43, "magnetic_order": "none"}, "notes_on_the_results": {"notes": ["Within 1.5 eV of the Fermi level the density of states, per eV and atom and averaged over about 0.1 eV, is highest (0.76) at +0.20 eV. Within 1.5 eV of the Fermi level it is lowest (0.28) at the lower end of that range.", "The rest of the states lies in shells that aren't named, such as most elements' outer s, or in no orbital, as between the atoms. At the Fermi level it is so large that the named shells are a poor description. Most metals' empty p shells aren't projected on, so their neighbours' counts and shares take in part of that weight."]}, "run_times": {"this_property": ["Our DFT code, r²SCAN single point with density of states, 2 runs (9 atoms, 256 k-points, 1,800-point k-mesh for the density of states): 35 to 45 s each on 16 vCPUs (AMD EPYC).", "Of these, the runs added for the analysis of the shells (methods run: r²SCAN) used 12 vCPU-minutes.", "Of these, the runs added for the analysis of the Fermi level (methods run: r²SCAN) used 9.3 vCPU-minutes.", "A calculation may also rest on runs that weren't added for it."]}}